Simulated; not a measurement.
{"formula": "BeGa2S4", "space_group": "I-42m", "property": "spin–orbit splittings at the band edges", "method": {"name": "r²SCAN with spin–orbit coupling", "program": "dft", "known_error": "In our tests on 11 semiconductors with no atom heavier than tellurium, r²SCAN's split-off energies were typically 5% under the measured ones (in Carrier and Wei, arXiv:cond-mat/0403409), while its gaps are usually too narrow, and its spin splittings have had only one test against measurement (Sakano et al., arXiv:1205.3005)."}, "notes": ["The bands, and so the gap, were made self-consistent with spin–orbit coupling, with no atom moved.", "The remaining notes are on the crystal's structure and ground state.", "The gap in r²SCAN is typically 20 to 30% too narrow, by our tests."], "structure": {"cell": {"a": 5.174, "c": 10.086}, "sites": [["Be", "2a", 0, 0, 0], ["Ga", "4d", 0, 0.5, 0.25], ["S", "8i", 0.2428, 0.2428, 0.114]], "relaxed_in": "r²SCAN", "starting_structure": "a calculated one, made by putting other elements into a structure from the Materials Project or the Crystallography Open Database and relaxing it with the learned potential PET-OMat"}, "values": {"r²SCAN_gap_without_the_coupling_eV": 2.79, "r²SCAN_gap_with_the_coupling_eV": 2.77, "valence_top_at": "Γ", "conduction_bottom_at": "Γ", "valence_split_off_energy_eV": 0.082, "valence_spin_splitting_meV": 0, "valence_spin_splitting_coefficient_α_eV_Å": "under 0.05", "conduction_spin_splitting_meV": 0, "conduction_spin_splitting_coefficient_α_eV_Å": "under 0.05"}, "ground_state": {"method": "r²SCAN", "program": "dft", "energy_above_hull_meV_per_atom": 0, "magnetic_order": "none"}, "notes_on_the_results": {"notes": ["Without the coupling, the valence edge at Γ has three levels within 158 meV. With it, the second pair of levels there lies 42 meV lower than the first, and the third 196 meV lower. That fits one threefold level which the crystal field has split, with a split-off energy of 82 meV, though the levels' orbitals weren't examined.", "Without the coupling, the conduction edge isn't a threefold level that lies clear of the other bands, so it gets no split-off energy.", "Spins at the valence edge: the band's two branches lie within 1 meV of each other. Near Γ they have no splitting that is linear in k, or one with a coefficient under 0.05 eV Å. The fit gives about 0.014, which is too small to be resolved here.", "Spins at the conduction edge: the band's two branches lie within 1 meV of each other. Near Γ they have no splitting that is linear in k, or one with a coefficient under 0.05 eV Å. The fit gives about 0.017, which is too small to be resolved here."]}, "run_times": {"this_property": ["r²SCAN+SOC single point with band energies (7 atoms, 75 k-points, with a search for the band edges over many further k-points): 6 s on 16 vCPUs (AMD EPYC)."]}}